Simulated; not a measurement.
{"formula": "Ca6PdO8", "space_group": "Fm-3m", "property": "spin–orbit splittings at the band edges", "method": {"name": "r²SCAN with spin–orbit coupling", "program": "dft", "known_error": "In our tests on 11 semiconductors with no atom heavier than tellurium, r²SCAN's split-off energies were typically 5% under the measured ones (in Carrier and Wei, arXiv:cond-mat/0403409), while its gaps are usually too narrow, and its spin splittings have had only one test against measurement (Sakano et al., arXiv:1205.3005)."}, "notes": ["The bands, and so the gap, were made self-consistent with spin–orbit coupling, with no atom moved.", "The crystal has an inversion, which with time reversal keeps every level twofold, so no band's spins are split.", "The remaining notes are on the crystal's structure and ground state.", "In our tests on compounds of Rh, Ir, Pd, Pt or Au with oxygen or a halogen, the gap in r²SCAN was typically 30 to 50% narrower than HSE06's, which may itself be too wide."], "structure": {"cell": {"a": 9.435}, "sites": [["Ca", "24d", 0, 0.25, 0.25], ["Pd", "4a", 0, 0, 0], ["O", "8c", 0.25, 0.25, 0.25], ["O", "24e", 0.2195, 0, 0]], "relaxed_in": "r²SCAN", "starting_structure": "a guess, made by putting other elements into another crystal's structure, and relaxing or resizing it with learned potentials"}, "values": {"r²SCAN_gap_without_the_coupling_eV": 1.9, "r²SCAN_gap_with_the_coupling_eV": 1.85, "valence_top_at": "X", "conduction_bottom_at": "X", "valence_spin_splitting_meV": 0, "valence_spin_splitting_coefficient_α_eV_Å": 0, "conduction_spin_splitting_meV": 0, "conduction_spin_splitting_coefficient_α_eV_Å": 0}, "ground_state": {"method": "r²SCAN", "program": "dft", "energy_above_hull_meV_per_atom": 0, "magnetic_order": "none"}, "notes_on_the_results": {"notes": ["Without the coupling, neither edge is a threefold level that lies clear of the other bands, so no split-off energy is given."]}, "run_times": {"this_property": ["r²SCAN+SOC single point with band energies (15 atoms, 4×4×4 k-mesh, with a search for the band edges over many further k-points): 9 s on 16 vCPUs (Intel Xeon)."]}}